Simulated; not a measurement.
{"step": "BN* → B* + N*", "face": "IrAl(110)", "about": "Part of a survey of atoms and small clusters of C, B, Si and P, some with N or O, which a precursor or co-reactant might leave in the thermal atomic layer deposition of IrAl on itself. The slab was cut from the crystal at rev-vdW-DF2's lattice (a = 3.006 Å), and is 6.5 Å thick, with its lowest 50% of atoms held and Al and Ir outermost. In rev-vdW-DF2 it had the lowest surface energy, by only 1 to 3%, of 8 endings of 5 low-index faces that aren't polar, each in its smallest cell, at chemical potentials midway between those of the film's equilibria with its two neighbouring solids. In rev-vdW-DF2's tests of this slab with Cl, CO and an adatom, a finer k-mesh than the energies' moved an energy of adsorption by up to 0.04 eV (2.2%), a wider cell (where the site was the same) by 0.02 eV (1.0%), and more held layers by 0.08 eV (4.1%), where the percentages are of those energies' mean size.", "method": "Plane-wave PAW DFT in our DFT code. rev-vdW-DF2 made the structures and vibrations, from starts that learned potentials proposed, and r²SCAN+rVV10, optB88-vdW and RPBE are single points on those structures. optB88-vdW is close kin to rev-vdW-DF2, so their agreement shows little, and RPBE has no dispersion, so it binds large fragments too weakly. A star marks what is adsorbed. Each fragment is alone in its cell on a clean face, where a film that grows is crowded and rough. Energies are electronic, with no zero-point energy unless they say so. The slab is Al32Ir32, with its lowest 32 atoms held, in a cell of 1.02 nm² by 20 Å, with a dipole correction. Its k-mesh is 2×2 shifted for structures and 3×3 for energies, which are extrapolated from a Gaussian smearing of 0.2 eV. Each energy had a search for lower electronic states. rev-vdW-DF2's also tested for a magnet, and the other methods have spin only where it found one. Wavenumbers are with the slab held still, so by the reduced mass the stretch of a bond to one of its atoms is too low, by up to about half where that atom is much the lighter. Reactants and products are each at their lowest found, and apart, from runs that aren't among those timed here. Atoms count as bonded within 1.22 times the sum of their covalent radii plus 0.1 Å, and hollows of different stacking aren't told apart.", "search": "The learned potential PET-MAD began 18 scans and 40 guesses with the bonds half made, and refined the lowest, which it also tried at 24 other places. Another learned potential climbed from 32 copies of the lowest tops. DFT tried 1 of the lowest paths, and a lower one may exist. Moves between sites and conformers are taken to be faster than the step. One calculator jumped between all these structures, which is the likely cause of any warning on its trajectory's energy.", "known_errors": ["Against 15 barriers of small molecules on Ru, Rh, Ir and NiAl, derived from measurements (three are those of functionals that match molecular beams, one of them RPBE), the mean absolute error was 0.41 eV (46% of the mean size) in rev-vdW-DF2, 0.50 (55%) in r²SCAN+rVV10, 0.35 (39%) in optB88-vdW and 0.16 (18%) in RPBE. On average rev-vdW-DF2 put the 7 from the gas 0.56 eV (77%) too low, the 5 splittings on the surface 0.29 eV (31%) too low and the 3 recombinations 0.28 eV (22%) too high. In rev-vdW-DF2, 29 differences between them of over 0.2 eV (0.87 on average) were 58% off, and 86% had the right sign. So rev-vdW-DF2 missed our pass mark (0.2 eV and 25%, with differences under 50% off and 85% right in sign). RPBE met it. Trends between faces are barely tested. No measured case had a halogen, a precursor or a large ligand, or was on Mo or a silicide.", "No measured case had B, Si, P, a bare cluster or a C–C scission, and the error in an energy of formation grows with each atom.", "A random 162 steps were searched again on PET-MAD alone, about three times as hard and from another seed. In rev-vdW-DF2 its top was over 0.1 eV lower (about 14% of a typical barrier) in 24, and that much higher in 11. Only 10 of the lower ones were converged saddles that lead to the products, and those were at most 0.5 eV lower.", "As a test of the program alone, VASP made r²SCAN+rVV10 single points on the same structures for 1099 steps of smaller fragments without spin. Its barriers differed from our DFT code's by a mean 0.004 eV (0.6% of their mean size), and by at most 0.03."], "outcome": "The top is a saddle that was converged on DFT's forces, with a negative curvature along its mode. DFT relaxations from its two sides gave the structures before and after it. Those could stop at 0.05 eV/Å, so either may be a shelf and no true minimum.", "top_above_the_reactants_eV": {"rev-vdW-DF2": 1.66, "r²SCAN+rVV10": 1.76, "optB88-vdW": 1.66, "RPBE": 1.65, "range": "0.11 eV, 7% of their mean size (0.10 eV without RPBE)"}, "reaction_energy_eV": {"rev-vdW-DF2": 0.68, "r²SCAN+rVV10": 0.63, "optB88-vdW": 0.69, "RPBE": 0.74, "range": "0.11 eV, 16% of their mean size (0.06 eV without RPBE)", "signs": "agree"}, "rates": {"about": "By transition-state theory, at kT/h over the highest in free energy of the top and the two sides, with no tunnelling, diffusion or count of equivalent paths. Where two fragments meet, a constant is per site, and is to be multiplied by both coverages. The adsorbate's atoms vibrate harmonically on a rigid slab, with imaginary modes and those under 50 cm⁻¹ raised to that, which understates the entropy of what is loosely bound.", "°C": [200, 300, 400], "forward": {"rev-vdW-DF2_zero_point_change_to_the_top_eV": -0.06, "rev-vdW-DF2_prefactor_over_the_top_at_300_°C_per_s": "7.8e+12", "log10_rate_constant_per_s": {"rev-vdW-DF2": [-4.1, -1.1, 1.0], "r²SCAN+rVV10": [-5.2, -2.0, 0.3], "optB88-vdW": [-4.1, -1.1, 1.0], "RPBE": [-4.0, -1.1, 1.1], "range": [1.2, 0.9, 0.8], "range_without_RPBE": [1.1, 0.9, 0.7]}}, "backward": {"rev-vdW-DF2_zero_point_change_to_the_top_eV": -0.02, "rev-vdW-DF2_prefactor_over_the_top_at_300_°C_per_s": "5.3e+12", "log10_rate_constant_per_s": {"rev-vdW-DF2": [2.5, 4.3, 5.6], "r²SCAN+rVV10": [0.9, 3.0, 4.5], "optB88-vdW": [2.6, 4.4, 5.6], "RPBE": [3.2, 4.9, 6.1], "range": [2.3, 1.9, 1.6], "range_without_RPBE": [1.7, 1.4, 1.1]}}}, "in_rev-vdW-DF2": {"apart": {"BN*": "B to 2 Al and 1 Ir; N to 2 Al and 1 Ir", "B*": "B to 2 Al and 2 Ir", "N*": "N to 2 Al and 2 Ir"}, "along_the_path": {"before": {"eV_against_the_top_on_the_structures_mesh": -1.7, "parting_B1–N2_Å": 1.37, "bonded": "B to 1 Al and 2 Ir; N to 2 Al and 1 Ir"}, "top": {"eV_against_the_top_on_the_structures_mesh": 0.0, "parting_B1–N2_Å": 2.19, "bonded": "B to 2 Al and 2 Ir; N to 2 Al and 1 Ir"}, "after": {"eV_against_the_top_on_the_structures_mesh": -0.43, "parting_B1–N2_Å": 2.98, "bonded": "B to 2 Al and 2 Ir; N to 2 Al and 2 Ir"}}, "at_the_top": {"bonds_to_the_slab_Å": {"B1–Ir(s)": [1.96, 2.0], "B1–Al(s)": [2.42, 2.61], "N2–Al(s)": [1.88, 1.89], "N2–Ir(s)": [2.24]}, "bader_charge_e": -1.33, "bader_charges_e": {"B1": 0.26, "N2": -1.59}, "work_function_eV": {"clean": 5.22, "with_it": 5.2}, "d_band_centre_of_the_bonded_atoms_when_clean_eV": -1.69, "largest_move_of_a_slab_atom_Å": 0.27, "wavenumbers_cm-1": "306i 262 368 554 590 612", "structure_Å": "B1 0.00 0.00 1.11; N2 -0.63 2.10 0.98; Al(s) 1.88 -1.40 -0.02; Al(s) -1.92 1.07 0.09; Ir(s) 0.98 1.11 -0.24; Ir(s) -0.77 -1.29 -0.14; Al(s) 0.13 3.66 0.24"}}, "run_times": ["a search for a fragment's poses with the learned potential PET-MAD (66 atoms): 109 s on 16 vCPUs (AMD EPYC).", "a search for a step's saddles with the learned potential PET-MAD (66 atoms): 432 s on 16 vCPUs (AMD EPYC).", "rev-vdW-DF2 search for a saddle and its ends in our DFT code, with the learned potential PET-MAD choosing the steps (66 atoms): 200 s on 16 vCPUs (AMD EPYC).", "rev-vdW-DF2 relaxation of a slab in our DFT code (64 atoms): 18 s on 16 vCPUs (AMD EPYC).", "rev-vdW-DF2 single point on a slab in our DFT code, with a search for lower electronic states, 3 runs (64 to 66 atoms): 11 to 136 s each on 16 vCPUs (AMD EPYC).", "r²SCAN+rVV10 single point on a slab in our DFT code, with a search for lower electronic states, 2 runs (64 to 66 atoms): 68 to 107 s each on 16 vCPUs (AMD EPYC).", "optB88-vdW single point on a slab in our DFT code, with a search for lower electronic states, 2 runs (64 to 66 atoms): 19 to 23 s each on 16 vCPUs (AMD EPYC).", "RPBE single point on a slab in our DFT code, with a search for lower electronic states, 2 runs (64 to 66 atoms): 17 to 49 s each on 16 vCPUs (AMD EPYC, Intel Xeon).", "searches for saddles and their ends with a learned potential, and not DFT (66 atoms): 16 s on one shared H100.", "rev-vdW-DF2 force constants of an adsorbate by finite differences in our DFT code (66 atoms): 173 s on 16 vCPUs (Intel Xeon)."]}